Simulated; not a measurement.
{"formula": "PbMoO4", "space_group": "I4_1/a", "property": "the electronic and static permittivities, Born charges and optical vibrations at Γ", "method": {"name": "the dielectric response, starting from the crystal as relaxed in BLYP", "program": "our DFT code", "run_in": "BLYP", "as_run": ["Our DFT code calculated the response to a field and the vibrations at Γ by perturbation theory in BLYP, for the relaxed crystal."], "by_quantity": ["birefringence: BLYP, of the electrons alone, at long wavelengths; in size", "refractive index: BLYP, of the electrons alone, at long wavelengths"], "in_general": "Perturbation theory gives the electronic permittivity and, except in most magnets, the Born charges. Where it can't take the ground state's functional, another stands in. Harmonic vibrations give the ions' part. Against measurements, r²SCAN's electronic permittivity was typically 5% off (HSE06's 2%), at worst 31% high or 66% low, and the top frequency 3%. Across 120 crystals, r²SCAN's static permittivity was typically 4% off below 20, and 21% above. Our DFT code gives the electrons' response and force constants. A repeat uses VASP. Our own scripts take slopes where runs give only forces or Berry phases, impose symmetry and sum rules, find the modes, and apply Gonze and Lee's formulas."}, "notes": ["Our DFT code calculated the response to a field and the vibrations at Γ by perturbation theory in BLYP, for the relaxed crystal."], "structure": {"origin_choice": 2, "cell": {"a": 5.578, "c": 12.517}, "sites": [["Pb", "4a", 0, 0.25, 0.125], ["Mo", "4b", 0, 0.25, 0.625], ["O", "16f", 0.1324, 0.0158, 0.704]], "relaxed_in": "BLYP", "starting_structure": "a measured one from the Crystallography Open Database"}, "values": {"electronic_permittivity": 4.85, "static_permittivity": 51.0, "refractive_index": 2.202, "birefringence": 0.087, "lowest_optical_vibration_at_Γ_in_cm⁻¹": 39, "highest_vibration_at_Γ_without_the_longitudinal_shift_in_cm⁻¹": 840, "highest_vibration_at_Γ_with_the_longitudinal_shift_in_cm⁻¹": 847}, "notes_on_the_results": {"notes": ["Electronic permittivity ε∞, with the ions held: 4.98 in the plane of a and b and 4.59 along c, with a mean of 4.85. Well below the gap and above the vibrations, the mean gives a refractive index of 2.202, and the birefringence is 0.087, with the lower index for a field along c.", "Born charges in e, as means over directions: Pb +3.85, Mo +4.57, O −2.10 (principal values −4.06, −1.46 and −0.80).", "Static permittivity, with the ions free and the cell held: 43.7 in the plane of a and b and 65.5 along c, with a mean of 51.0. Of the 46.1 that the ions add to the mean, 24.2 comes from the vibration at 58 cm⁻¹ (kinetic energy 37% Pb, 35% O and 29% Mo) and 19.6 from that at 39 cm⁻¹ (43% Pb, 34% Mo and 22% O). The polar vibrations' mean frequency, weighted by what each adds and taken over inverse squares, is 48 cm⁻¹.", "Optical vibrations at Γ, without the longitudinal shift, run from 39 to 840 cm⁻¹, and number 33. The lowest one's kinetic energy is 43% Pb, 34% Mo and 22% O, and the highest one's 100% O. With the field that a long polar wave brings, the highest frequency in any direction is 847 cm⁻¹, and that vibration's kinetic energy is 79% O and 21% Mo."]}, "run_times": {"this_calculation": ["Our DFT code, BLYP DFPT Γ-point phonons, permittivity and Born charges with their ground state (12 atoms, 4×4×4 k-mesh, 4×4×4 k-mesh for the field's response in a reduced basis): 79 s on 16 vCPUs (Intel Xeon).", "Our DFT code, BLYP DFPT Γ-point phonons with their ground state (12 atoms, 200 k-points): 85 s on 16 vCPUs (Intel Xeon).", "Together these used 44 vCPU-minutes."]}}